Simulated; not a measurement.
{"formula": "Zr2Cu4Zn5", "space_group": "Fmmm", "property": "relaxed structure and formation energy", "method": {"name": "r²SCAN", "program": "dft", "known_error": "On alloys and other crystals with few anions or none in our tests, it missed measured formation enthalpies by 0.05 eV per atom and volumes by 1.5% on average. Its competing phases and elements may have used any of our builds. Put on one zero, their energies agreed within 0.13 meV per atom in nine of ten, but about one magnetic run in fifty ended in another state."}, "notes": ["A learned potential took the relaxation's first steps, and DFT finished it. No distortion of lower symmetry was looked for, except any that an order of spins or orbitals brings, so the crystal may be unstable against one.", "The hull is built from a list of measured and predicted phases of these elements, in the same method. Most of those were relaxed by a learned potential and then loosely by DFT, which in a few left the potential's cell as it was.", "In our tests the cohesive energies of 22 transition metals missed by 0.4 eV per atom on average, and a compound carries its elements' errors in proportion.", "The states at the Fermi level are averaged over about 0.1 eV.", "A label such as Zn1 counts that element's sites, in the structure's order.", "The formation energy is relative to ω-Zr (lower in r²SCAN than its usual form), fcc Cu and hcp Zn.", "Our list of phases has no other structure of this formula, so none was compared."], "values": {"formation_energy_eV_per_atom": -0.166, "energy_above_hull_meV_per_atom": 78, "cohesive_energy_eV_per_atom": 3.29, "band_gap_eV": 0.0, "states_at_fermi_level_per_eV_per_atom": 0.27, "unenhanced_sommerfeld_coefficient_mJ_per_K2_per_mol_of_atoms": 0.64, "density_g_per_cm3": 7.58, "volume_Å3_per_atom": 15.2, "magnetic_order": "none", "dimensions_of_bonding": 3, "is_polar": false, "nearest_neighbours_Å": {"Cu–Zn": 2.42, "Zn–Zn": 2.42, "Zr–Cu": 2.84}, "neighbours": {"Zr": "6 Cu (4 at 2.84 and 2 at 2.85 Å), 10 Zn (4 at 3.03, 2 at 3.10 and 4 at 3.27 Å) and 1 Zr at 3.66 Å", "Cu": "5 Zn (2 at 2.42, 1 at 2.49 and 2 at 2.57 Å), 3 Cu (1 at 2.62 and 2 at 2.93 Å) and 3 Zr (2 at 2.84 and 1 at 2.85 Å)", "Zn1": "4 Zn at 2.42 Å, 4 Cu at 2.49 Å and 4 Zr at 3.10 Å [icosahedron]", "Zn2": "4 Zn (2 at 2.42 and 2 at 2.50 Å), 4 Cu at 2.57 Å and 4 Zr at 3.03 Å [icosahedron]", "Zn3": "4 Cu at 2.42 Å, 2 Zn at 2.50 Å and 4 Zr at 3.27 Å"}, "lowest_mixture_of_other_formulas": [{"formula": "Zr6Cu7Zn16", "space_group": "Fm-3m", "share_of_atoms": 0.729, "formation_energy_eV_per_atom": -0.281, "structure_is_from": "the Materials Project"}, {"formula": "ZrCu4Zn", "space_group": "F-43m", "share_of_atoms": 0.186, "formation_energy_eV_per_atom": -0.177, "structure_is_from": "Alexandria"}, {"formula": "Cu3Zn", "space_group": "Pm-3m", "share_of_atoms": 0.085, "formation_energy_eV_per_atom": -0.076, "structure_is_by_analogy": true}], "energy_above_that_mixture_meV_per_atom": 78}, "structure": {"cell": {"a": 5.002, "b": 8.282, "c": 16.143}, "sites": [["Zr", "8i", 0, 0, 0.3867], ["Cu", "16m", 0, 0.158, 0.1309], ["Zn", "4a", 0, 0, 0], ["Zn", "8e", 0.25, 0.25, 0], ["Zn", "8f", 0.25, 0.25, 0.25]], "relaxed_in": "r²SCAN", "before_relaxation": {"source": "a calculated one from the Alexandria database", "space_group": "Fmmm", "cell": {"a": 5.054, "b": 8.377, "c": 16.424}, "sites": [["Zr", "8i", 0, 0, 0.3891], ["Cu", "16m", 0, 0.1581, 0.1308], ["Zn", "4a", 0, 0, 0], ["Zn", "8e", 0.25, 0.25, 0], ["Zn", "8f", 0.25, 0.25, 0.25]]}}, "notes_on_the_results": {"notes": ["No lower state came from starting with parallel or opposed spins.", "Its electrons could fill whole bands, but these overlap the next by at least 0.89 eV."]}, "run_times": {"relaxation_and_ground_state": ["The learned potential PET-MAD, first guess at the structure, which DFT may not use (11 atoms): 15 s on 4 vCPUs (AMD EPYC).", "r²SCAN single point, 7 runs (11 atoms): from 8 s (240 k-points, light settings) to 43 s (240 k-points, spin-polarised, light settings) on 4 vCPUs, summing to 2.0 min.", "r²SCAN single point, 5 runs: from 10 s (11 atoms, 600 k-points) to 31 s (22 atoms, 180 k-points, spin-polarised, light settings) on 16 vCPUs, summing to 89 s.", "r²SCAN relaxation, 2 runs (11 atoms): 21 s (256 k-points, 5 steps) and 22 s (600 k-points, 4 steps) on 16 vCPUs (Intel Xeon).", "r²SCAN single point with band energies (11 atoms, 288 k-points, bands at 229 k-points): 12 s on 16 vCPUs (AMD EPYC).", "Together these used 47 vCPU-minutes."]}}